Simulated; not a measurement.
{"series": "Crystals in Fm-3m with 1 In, 1 Lu and 2 X in the primitive cell: Hall coefficients", "what_changes": "the element X, and at times its site or the structure's type", "about": "These values are gathered from the members' own records, and the series may have further members that aren't given here. A pair of members is compared in the methods that have both. The methods disagree on it if two put it in opposite orders, each by more than any stated margin, and it's otherwise too close to tell if one is within that margin. Signs are counted likewise. A percentage is null where the mean size is within the margin. Agreement between methods doesn't show that they're right.", "quantities": [{"quantity": "the mean weak-field Hall coefficient at 295 K, for equal mean free paths, in 1e-10 m³/C", "methods_and_checks": ["Plane-wave PAW DFT, on perfect crystals at zero pressure, some of which may really be disordered, or stable only at another pressure or temperature. The main method is r²SCAN. Every method takes the main one's 0 K lattice. The transport is semiclassical, and the scattering isn't calculated: all states are assumed to have equal paths. The mean is a third of the Hall tensor's trace, and is negative for electrons. Our Hall coefficients missed their lab check, which was fixed beforehand for equal paths. In 15 nonmagnetic compounds at room temperature, two of them silicides and none an aluminide, the main method's differed from the measured ones by a median 59%, with one sign wrong, and 5 of 14 elements' signs were wrong too. For equal times the compounds' differed by 57%, with no sign wrong. With the phonons' own scattering they differed by 39%, with no sign wrong, in the 14 that gave a value. Most of the measurements are of films or were read off figures, and three doubtful ones were left out. Other studies of three of our worst misses, which we looked for only afterwards, differ from those used by up to tenfold and lie nearer to ours, so these figures may overstate our errors up to twofold."], "members": [{"member": "LuCu2In (Fm-3m)", "note": "The mean Hall coefficient's sign depends on the scattering: r²SCAN's for equal paths is the opposite of that for equal times and the phonons' own scattering in RPBE, and so may be wrong. In r²SCAN its bands' parts of the mean Hall coefficient for equal paths nearly cancel, so unequal scattering could change even its sign.", "r²SCAN": 0.905, "PBEsol": 0.912, "LAK": 1.53, "HSE06": -0.145, "r²SCAN with spin–orbit coupling": 0.864}, {"member": "LuPd2In (Fm-3m)", "note": "In HSE06 the program warned of a possible lower state, with a gap or unpaired spins, though true metals can get that warning too. None was searched for. The mean Hall coefficient's sign depends on the scattering: r²SCAN's for equal paths is the opposite of that for the phonons' own scattering in RPBE, and so may be wrong.", "r²SCAN": 0.857, "PBEsol": 0.867, "LAK": 0.864, "HSE06": 0.81, "r²SCAN with spin–orbit coupling": 0.857}, {"member": "LuAu2In (Fm-3m)", "note": "The mean Hall coefficient's sign depends on the scattering: r²SCAN's for equal paths is the opposite of that for equal times, and so may be wrong. In r²SCAN its bands' parts of the mean Hall coefficient for equal paths nearly cancel, so unequal scattering could change even its sign.", "r²SCAN": 0.949, "PBEsol": 0.975, "LAK": 0.937, "HSE06": 0.724, "r²SCAN with spin–orbit coupling": -0.747}], "agreement": {"margin": 0.05, "all methods": {"on_each_member's_sign": {"agree": 1, "disagree": 2}, "on_each_pair's_order": {"agree": 0, "disagree": 3}}, "PBEsol against r²SCAN": {"on_each_member's_sign": {"agree": 3, "disagree": 0}, "on_each_pair's_order": {"agree": 1, "disagree": 0, "too_close_to_tell": 2}, "mean_difference": 0.0143, "mean_absolute_difference_as_percent_of_the_mean_size": 1.6, "mean_absolute_difference_in_changes_between_members_as_percent_of_their_mean_size": 20.7}, "LAK against r²SCAN": {"on_each_member's_sign": {"agree": 3, "disagree": 0}, "on_each_pair's_order": {"agree": 1, "disagree": 0, "too_close_to_tell": 2}, "mean_difference": 0.207, "mean_absolute_difference_as_percent_of_the_mean_size": 23.8, "mean_absolute_difference_in_changes_between_members_as_percent_of_their_mean_size": 692.4}, "HSE06 against r²SCAN": {"on_each_member's_sign": {"agree": 2, "disagree": 1}, "on_each_pair's_order": {"agree": 0, "disagree": 1, "too_close_to_tell": 2}, "mean_difference": -0.441, "mean_absolute_difference_as_percent_of_the_mean_size": 48.8, "mean_absolute_difference_in_changes_between_members_as_percent_of_their_mean_size": 1090.2}, "r²SCAN with spin–orbit coupling against r²SCAN": {"on_each_member's_sign": {"agree": 2, "disagree": 1}, "on_each_pair's_order": {"agree": 0, "disagree": 1, "too_close_to_tell": 2}, "mean_difference": -0.579, "mean_absolute_difference_as_percent_of_the_mean_size": 64.1, "mean_absolute_difference_in_changes_between_members_as_percent_of_their_mean_size": 1843.5}}}, {"quantity": "the mean weak-field Hall coefficient at 295 K, for equal relaxation times, in 1e-10 m³/C", "methods_and_checks": ["Plane-wave PAW DFT, on perfect crystals at zero pressure, some of which may really be disordered, or stable only at another pressure or temperature. The main method is r²SCAN. Every method takes the main one's 0 K lattice. The transport is semiclassical, and the scattering isn't calculated: all states are assumed to have equal times. The mean is a third of the Hall tensor's trace, and is negative for electrons. Our Hall coefficients missed their lab check, which was fixed beforehand for equal paths. In 15 nonmagnetic compounds at room temperature, two of them silicides and none an aluminide, the main method's differed from the measured ones by a median 59%, with one sign wrong, and 5 of 14 elements' signs were wrong too. For equal times the compounds' differed by 57%, with no sign wrong. With the phonons' own scattering they differed by 39%, with no sign wrong, in the 14 that gave a value. Most of the measurements are of films or were read off figures, and three doubtful ones were left out. Other studies of three of our worst misses, which we looked for only afterwards, differ from those used by up to tenfold and lie nearer to ours, so these figures may overstate our errors up to twofold."], "members": [{"member": "LuCu2In (Fm-3m)", "note": "The mean Hall coefficient's sign depends on the scattering: r²SCAN's for equal paths is the opposite of that for equal times and the phonons' own scattering in RPBE, and so may be wrong. In r²SCAN its bands' parts of the mean Hall coefficient for equal paths nearly cancel, so unequal scattering could change even its sign.", "r²SCAN": -0.152, "PBEsol": -0.038, "LAK": -0.038, "HSE06": -0.609, "r²SCAN with spin–orbit coupling": -0.143}, {"member": "LuPd2In (Fm-3m)", "note": "In HSE06 the program warned of a possible lower state, with a gap or unpaired spins, though true metals can get that warning too. None was searched for. The mean Hall coefficient's sign depends on the scattering: r²SCAN's for equal paths is the opposite of that for the phonons' own scattering in RPBE, and so may be wrong.", "r²SCAN": 0.032, "PBEsol": 0.001, "LAK": 0.053, "HSE06": -0.028, "r²SCAN with spin–orbit coupling": 0.054}, {"member": "LuAu2In (Fm-3m)", "note": "The mean Hall coefficient's sign depends on the scattering: r²SCAN's for equal paths is the opposite of that for equal times, and so may be wrong. In r²SCAN its bands' parts of the mean Hall coefficient for equal paths nearly cancel, so unequal scattering could change even its sign.", "r²SCAN": -0.135, "PBEsol": -0.085, "LAK": -0.211, "HSE06": -0.086, "r²SCAN with spin–orbit coupling": -0.982}], "agreement": {"margin": 0.05, "all methods": {"on_each_member's_sign": {"agree": 1, "disagree": 0, "too_close_to_tell": 2}, "on_each_pair's_order": {"agree": 1, "disagree": 1, "too_close_to_tell": 1}}, "PBEsol against r²SCAN": {"on_each_member's_sign": {"agree": 1, "disagree": 0, "too_close_to_tell": 2}, "on_each_pair's_order": {"agree": 1, "disagree": 0, "too_close_to_tell": 2}, "mean_difference": 0.0443, "mean_absolute_difference_as_percent_of_the_mean_size": 61.1, "mean_absolute_difference_in_changes_between_members_as_percent_of_their_mean_size": 78.8}, "LAK against r²SCAN": {"on_each_member's_sign": {"agree": 1, "disagree": 0, "too_close_to_tell": 2}, "on_each_pair's_order": {"agree": 2, "disagree": 0, "too_close_to_tell": 1}, "mean_difference": 0.0197, "mean_absolute_difference_as_percent_of_the_mean_size": 66.1, "mean_absolute_difference_in_changes_between_members_as_percent_of_their_mean_size": 103.3}, "HSE06 against r²SCAN": {"on_each_member's_sign": {"agree": 2, "disagree": 0, "too_close_to_tell": 1}, "on_each_pair's_order": {"agree": 2, "disagree": 0, "too_close_to_tell": 1}, "mean_difference": -0.156, "mean_absolute_difference_as_percent_of_the_mean_size": 177.4, "mean_absolute_difference_in_changes_between_members_as_percent_of_their_mean_size": 275.0}, "r²SCAN with spin–orbit coupling against r²SCAN": {"on_each_member's_sign": {"agree": 2, "disagree": 0, "too_close_to_tell": 1}, "on_each_pair's_order": {"agree": 2, "disagree": 0, "too_close_to_tell": 1}, "mean_difference": -0.272, "mean_absolute_difference_as_percent_of_the_mean_size": 275.2, "mean_absolute_difference_in_changes_between_members_as_percent_of_their_mean_size": 472.3}}}, {"quantity": "the mean weak-field Hall coefficient at 295 K, for the phonons' own scattering, in 1e-10 m³/C", "methods_and_checks": ["Plane-wave PAW DFT, on perfect crystals at zero pressure, some of which may really be disordered, or stable only at another pressure or temperature. The main method is r²SCAN. The linearised Boltzmann equation was solved at 295 K, at each functional's own 0 K lattice and without spin–orbit coupling, with harmonic phonons and their couplings from density-functional perturbation theory. It leaves out thermal expansion, anharmonicity, defects and all other scattering. The mean is a third of the Hall tensor's trace, and is negative for electrons. Our Hall coefficients missed their lab check, which was fixed beforehand for equal paths. In 15 nonmagnetic compounds at room temperature, two of them silicides and none an aluminide, the main method's differed from the measured ones by a median 59%, with one sign wrong, and 5 of 14 elements' signs were wrong too. For equal times the compounds' differed by 57%, with no sign wrong. With the phonons' own scattering they differed by 39%, with no sign wrong, in the 14 that gave a value. Most of the measurements are of films or were read off figures, and three doubtful ones were left out. Other studies of three of our worst misses, which we looked for only afterwards, differ from those used by up to tenfold and lie nearer to ours, so these figures may overstate our errors up to twofold."], "members": [{"member": "LuCu2In (Fm-3m)", "note": "In r²SCAN, PBEsol and RPBE the program puts the Hall tensor's numerical error at over 5%. With the phonons' scattering, the methods disagree on the mean Hall coefficient's sign.", "r²SCAN": -0.047, "PBEsol": 0.228, "RPBE": -0.183}, {"member": "LuPd2In (Fm-3m)", "note": "In HSE06 the program warned of a possible lower state, with a gap or unpaired spins, though true metals can get that warning too. None was searched for. In r²SCAN and RPBE the program puts the Hall tensor's numerical error at over 5%. With the phonons' scattering, the methods disagree on the mean Hall coefficient's sign.", "r²SCAN": 0.137, "PBEsol": 0.223, "RPBE": -0.094}, {"member": "LuAu2In (Fm-3m)", "note": "In r²SCAN, PBEsol and RPBE the program puts the Hall tensor's numerical error at over 5%. In r²SCAN and PBEsol the program warned that its phonons hadn't converged with their meshes.", "r²SCAN": 0.133, "PBEsol": 0.187, "RPBE": 0.074}], "agreement": {"margin": 0.05, "all methods": {"on_each_member's_sign": {"agree": 1, "disagree": 2}, "on_each_pair's_order": {"agree": 0, "disagree": 0, "too_close_to_tell": 3}}, "PBEsol against r²SCAN": {"on_each_member's_sign": {"agree": 2, "disagree": 0, "too_close_to_tell": 1}, "on_each_pair's_order": {"agree": 0, "disagree": 0, "too_close_to_tell": 3}, "mean_difference": 0.138, "mean_absolute_difference_as_percent_of_the_mean_size": 130.9, "mean_absolute_difference_in_changes_between_members_as_percent_of_their_mean_size": 120.1}, "RPBE against r²SCAN": {"on_each_member's_sign": {"agree": 1, "disagree": 1, "too_close_to_tell": 1}, "on_each_pair's_order": {"agree": 2, "disagree": 0, "too_close_to_tell": 1}, "mean_difference": -0.142, "mean_absolute_difference_as_percent_of_the_mean_size": 134.4, "mean_absolute_difference_in_changes_between_members_as_percent_of_their_mean_size": 93.5}}}, {"quantity": "the transverse magnetoresistance at 295 K, in 10 T and for a path of 10 nm, in %", "methods_and_checks": ["Plane-wave PAW DFT, on perfect crystals at zero pressure, some of which may really be disordered, or stable only at another pressure or temperature. The main method is r²SCAN. Every method takes the main one's 0 K lattice. The transport is semiclassical, and the scattering isn't calculated: all states are assumed to have equal paths. It's a mean over three axes at right angles, and has no lab check."], "members": [{"member": "LuCu2In (Fm-3m)", "r²SCAN": 1.3, "PBEsol": 1.4, "LAK": 1.2, "HSE06": 1.7, "r²SCAN with spin–orbit coupling": 1.3}, {"member": "LuPd2In (Fm-3m)", "note": "In HSE06 the program warned of a possible lower state, with a gap or unpaired spins, though true metals can get that warning too. None was searched for.", "r²SCAN": 1.1, "PBEsol": 1.1, "LAK": 1.0, "HSE06": 1.1, "r²SCAN with spin–orbit coupling": 1.0}, {"member": "LuAu2In (Fm-3m)", "r²SCAN": 2.0, "PBEsol": 2.0, "LAK": 2.0, "HSE06": 1.8, "r²SCAN with spin–orbit coupling": 1.2}], "agreement": {"margin": 0.01, "all methods": {"on_each_member's_sign": {"agree": 3, "disagree": 0}, "on_each_pair's_order": {"agree": 2, "disagree": 1}}, "PBEsol against r²SCAN": {"on_each_member's_sign": {"agree": 3, "disagree": 0}, "on_each_pair's_order": {"agree": 3, "disagree": 0}, "mean_difference": 0.0333, "mean_absolute_difference_as_percent_of_the_mean_size": 2.3, "mean_absolute_difference_in_changes_between_members_as_percent_of_their_mean_size": 11.1}, "LAK against r²SCAN": {"on_each_member's_sign": {"agree": 3, "disagree": 0}, "on_each_pair's_order": {"agree": 3, "disagree": 0}, "mean_difference": -0.0667, "mean_absolute_difference_as_percent_of_the_mean_size": 4.5, "mean_absolute_difference_in_changes_between_members_as_percent_of_their_mean_size": 11.1}, "HSE06 against r²SCAN": {"on_each_member's_sign": {"agree": 3, "disagree": 0}, "on_each_pair's_order": {"agree": 3, "disagree": 0}, "mean_difference": 0.0667, "mean_absolute_difference_as_percent_of_the_mean_size": 13.6, "mean_absolute_difference_in_changes_between_members_as_percent_of_their_mean_size": 66.7}, "r²SCAN with spin–orbit coupling against r²SCAN": {"on_each_member's_sign": {"agree": 3, "disagree": 0}, "on_each_pair's_order": {"agree": 2, "disagree": 1}, "mean_difference": -0.3, "mean_absolute_difference_as_percent_of_the_mean_size": 20.5, "mean_absolute_difference_in_changes_between_members_as_percent_of_their_mean_size": 88.9}}}]}